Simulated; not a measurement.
{"formula": "TlPbSeCl", "space_group": "R3m", "property": "relaxed structure and formation energy", "method": {"name": "r²SCAN+rVV10", "program": "dft"}, "notes": ["A learned potential took the relaxation's first steps, and DFT finished it. No distortion of lower symmetry was looked for, except any that an order of spins or orbitals brings, so the crystal may be unstable against one.", "The values with spin–orbit coupling rest on a further run, with no atom moved. All the others leave it out. In our tests on four compounds of Pb, formation energies lay 0.12 eV per atom below measured enthalpies on average without the coupling, and 0.03 below with it.", "The hull is built from a list of measured and predicted phases of these elements, in the same method. Most of those were relaxed by a learned potential and then loosely by DFT, which in a few left the potential's cell as it was.", "Without spin–orbit coupling, which lowers free atoms of Tl, Pb, Bi and Po, the cohesive energy is too high.", "The formation energy is relative to hcp Tl, fcc Pb, trigonal Se and Cl₂ molecules.", "Our list of phases has no other structure of this formula, so none was compared.", "Its two gaps alone don't show whether spin–orbit coupling has inverted the bands.", "Without spin–orbit coupling, the gap in r²SCAN+rVV10 of a compound of Pb, Bi or Po can be far wider than the real one, as it is in PbTe and Bi₂Te₃.", "With spin–orbit coupling a gap in r²SCAN+rVV10 is usually too narrow, unless the bands are inverted, so it needn't be nearer the real one than the gap without."], "structure": {"cell": {"a": 4.296, "c": 23.028}, "sites": [["Tl", "3a", 0, 0, 0], ["Pb", "3a", 0, 0, 0.1754], ["Se", "3a", 0, 0, 0.5779], ["Cl", "3a", 0, 0, 0.7604]], "relaxed_in": "r²SCAN+rVV10", "before_relaxation": {"source": "a calculated one from the Alexandria database", "space_group": "R3m", "cell": {"a": 4.381, "c": 23.304}, "sites": [["Tl", "3a", 0, 0, 0], ["Pb", "3a", 0, 0, 0.1773], ["Se", "3a", 0, 0, 0.5794], ["Cl", "3a", 0, 0, 0.7639]]}}, "values": {"formation_energy_eV_per_atom": -0.887, "energy_above_hull_meV_per_atom": 55, "cohesive_energy_eV_per_atom": 3.25, "band_gap_eV": 1.17, "gap_is_direct": false, "least_direct_gap_eV": 1.2, "density_g_per_cm3": 7.12, "volume_Å3_per_atom": 30.68, "magnetic_order": "none", "formation_energy_with_spin_orbit_eV_per_atom": -0.793, "band_gap_with_spin_orbit_eV": 0.83, "least_direct_gap_with_spin_orbit_eV": 0.83, "dimensions_of_bonding": 3, "is_polar": true, "nearest_neighbours_Å": {"Pb–Se": 2.95, "Pb–Cl": 3.11, "Tl–Se": 3.21}, "neighbours": {"Tl": "3 Se at 3.21 Å and 3 Cl at 3.29 Å [TlSe₃Cl₃ trigonal prism]", "Pb": "3 Se at 2.95 Å and 3 Cl at 3.11 Å", "Se": "3 Pb at 2.95 Å and 3 Tl at 3.21 Å", "Cl": "3 Pb at 3.11 Å and 3 Tl at 3.29 Å"}, "lowest_mixture_of_other_formulas": [{"formula": "TlCl", "space_group": "Pm-3m", "share_of_atoms": 0.5, "formation_energy_eV_per_atom": -1.214, "structure_is_from": "the Materials Project"}, {"formula": "PbSe", "space_group": "Fm-3m", "share_of_atoms": 0.5, "formation_energy_eV_per_atom": -0.669, "structure_is_from": "the Materials Project"}], "energy_above_that_mixture_meV_per_atom": 55}, "notes_on_the_results": {"notes": ["Through its 3 Se and 3 Cl, Tl shares a face with 1 Pb, edges with 6 Tl and 3 Pb, and corners with 9 Pb. Through its 3 Se and 3 Cl, Pb shares a face with 1 Tl, edges with 3 Tl and 6 Pb, and corners with 9 Tl.", "No moments survive from a start with parallel spins.", "The band gap is indirect, from Γ to the zone-boundary point k = (0.5, 0, 0.5). The least direct gap lies at Γ. Here k is in the reciprocal axes of the conventional cell."], "on_the_method": {"known_error": "On compounds with a large volume per atom in our tests, it missed measured formation enthalpies by 0.06 eV per atom and volumes by 1.7% on average. Its competing phases and elements may have used any of our builds. Put on one zero, their energies agreed within 0.13 meV per atom in nine of ten, but about one magnetic run in fifty ended in another state."}}, "run_times": {"relaxation_and_ground_state": ["The learned potential PET-MAD, first guess at the structure, which DFT may not use (4 atoms): 17 s on 4 vCPUs (AMD EPYC).", "r²SCAN+rVV10 single point, 2 runs (4 atoms): 3 s (50 k-points) and 14 s (81 k-points, spin-polarised) on 4 vCPUs (Intel Xeon).", "r²SCAN+rVV10 relaxation, 2 runs (4 atoms): 13 s (392 k-points, 4 steps) and 23 s (81 k-points, 7 steps) on 4 vCPUs (Intel Xeon).", "r²SCAN+rVV10 single point with band energies, 2 runs (4 atoms, 81 k-points): 4 s (bands at 19 k-points) and 16 s (bands at 68 k-points) on 4 vCPUs (Intel Xeon).", "r²SCAN+rVV10+SOC single point with band energies (4 atoms, 50 k-points, bands at 9 k-points): 18 s on 4 vCPUs (Intel Xeon).", "r²SCAN+rVV10+SOC single point with band energies (4 atoms, 50 k-points, with a search for the band edges over many further k-points): 11 s on 16 vCPUs (Intel Xeon).", "Together these used 10 vCPU-minutes."]}}